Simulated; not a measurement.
{"formula": "SrSn(AsO4)2", "space_group": "P-3", "property": "electric field gradients and quadrupole couplings", "method": {"name": "r²SCAN", "program": "dft", "known_error": "In our tests on 74 crystals, 83 quadrupole couplings of various elements lay typically 10% from the measured ones, and within 25% four times in five, though small ones can be far off."}, "notes": ["The gradients are for atoms at rest. Vzz is the tensor's principal value of largest size. A coupling is the size of eQVzz/h, for the isotope's tabulated quadrupole moment Q (Stone, IAEA, INDC(NDS)-0833, 2021). A site's number counts its element's sites in the structure's order.", "Spin–orbit coupling is left out, which can move the gradients at and beside Sn. In our tests it moved some heavy elements' by next to nothing, and Bi's in Bi₂Se₃ by over half.", "The remaining notes are on the crystal's structure and ground state.", "The gap in r²SCAN is typically 20 to 30% too narrow, by our tests."], "values": {"sites": {"Sr": {"Vzz_1e21_V_per_m2": 1.69, "asymmetry": 0.0, "isotope": "87Sr", "quadrupole_coupling_size_MHz": 12.5, "highest_NQR_line_MHz": 2.08}, "Sn": {"Vzz_1e21_V_per_m2": -4.75, "asymmetry": 0.0}, "As": {"Vzz_1e21_V_per_m2": -7.86, "asymmetry": 0.0, "Vzz_axis": "along c (towards a neighbouring O)", "isotope": "75As", "quadrupole_coupling_size_MHz": 59.1, "highest_NQR_line_MHz": 29.6}, "O1": {"Vzz_1e21_V_per_m2": 13.1, "asymmetry": 0.0, "isotope": "17O", "quadrupole_coupling_size_MHz": 8.12, "highest_NQR_line_MHz": 2.43}, "O2": {"Vzz_1e21_V_per_m2": 13.1, "asymmetry": 0.35, "isotope": "17O", "quadrupole_coupling_size_MHz": 8.09, "highest_NQR_line_MHz": 2.37}}}, "structure": {"cell": {"a": 5.056, "c": 7.493}, "sites": [["Sr", "1a", 0, 0, 0], ["Sn", "1b", 0, 0, 0.5], ["As", "2d", "1/3", "2/3", 0.2568], ["O", "2d", "1/3", "2/3", 0.0361], ["O", "6g", 0.0376, 0.3284, 0.3271]], "relaxed_in": "r²SCAN", "starting_structure": "a calculated one from the Alexandria database"}, "ground_state": {"method": "r²SCAN", "program": "dft", "energy_above_hull_meV_per_atom": 56, "magnetic_order": "none"}, "notes_on_the_results": {"notes": ["By Löwdin's projections, As's p orbital along the axis of Vzz holds 0.67 electrons, and the two across it 0.66 each on average. These counts move charge from anions to cations, so they compare only between sites with like neighbours, and to about 0.03 electron. In our tests an imbalance of under 0.2 electron followed the gradient poorly."]}, "run_times": {"this_property": ["r²SCAN single point with electric field gradients (12 atoms, 288 k-points): 12 s on 4 vCPUs (AMD EPYC).", "r²SCAN single point (12 atoms, 288 k-points): 14 s on 4 vCPUs (AMD EPYC).", "Together these used 1.7 vCPU-minutes."]}}